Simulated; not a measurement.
{"formula": "AcMgPbI", "space_group": "R-3m", "property": "one free layer's structure and bands, and the energy to peel it off the crystal", "method": {"name": "r²SCAN+rVV10, with HSE06 for the gap that is marked so", "program": "dft", "known_error": "In our tests its exfoliation energies lay within the wide scatter of measurements for three crystals and 35% under the one measurement for a fourth, the gaps of 11 monolayers were on average a fifth narrower than tunnelling spectra give on a substrate (which itself narrows them), and the ionisation energies of three dichalcogenides were within 0.15 eV of the usual values on a substrate, so that with the narrow gaps their affinities came out 0.4 to 0.6 eV too large, while wide-gap BN's ionisation energy was 1.5 eV too small. Those tests were all without HSE06."}, "notes": ["The layer's other figures leave out spin–orbit coupling.", "The shortest contact between the crystal's layers is I–I.", "The layer was relaxed with about 14 Å of vacuum between its images, keeping its symmetry, and wasn't tested for distortions or unstable vibrations. Its cell is converged to about 0.3% by its stress, with any steps made between relaxations in fixed cells.", "The space group and the ground state are the bulk crystal's, as are the sizes of the errors in the later notes, though their warnings about the method hold for the layer too.", "The remaining notes are on the crystal's structure and ground state.", "Without spin–orbit coupling, the gap in r²SCAN+rVV10 of a compound of Pb, Bi or Po can be far wider than the real one, as it is in PbTe and Bi₂Te₃.", "With spin–orbit coupling a gap in r²SCAN+rVV10 is usually too narrow, so it needn't be nearer the real one than the gap without."], "caution": "Some of these results are doubtful; see the notes after them.", "structure": {"free_layer": {"layer_group_in_its_standard_setting": "p-3m1", "cell": {"a": 4.828, "b": 4.828, "gamma": 120.0}, "columns": ["element", "x", "y", "height_Å"], "atoms": [["Ac", 0.0, 0.0, -3.763], ["Ac", 0.0, 0.0, 3.763], ["Mg", 0.3333, 0.6667, -0.993], ["Mg", 0.6667, 0.3333, 0.993], ["Pb", 0.6667, 0.3333, -1.966], ["Pb", 0.3333, 0.6667, 1.966], ["I", 0.3333, 0.6667, -5.807], ["I", 0.6667, 0.3333, 5.807]], "relaxed_in": "r²SCAN+rVV10"}, "bulk_crystal": {"cell": {"a": 4.828, "c": 44.519}, "sites": [["Ac", "6c", 0, 0, 0.0845], ["Mg", "6c", 0, 0, 0.311], ["Pb", "6c", 0, 0, 0.3775], ["I", "6c", 0, 0, 0.2032]], "relaxed_in": "r²SCAN+rVV10", "starting_structure": "a calculated one from the Alexandria database"}}, "values": {"exfoliation_energy_meV_per_Å2": 11.2, "exfoliation_energy_meV_per_atom": 28, "layer_band_gap_eV": 0.91, "layer_gap_is_direct": false, "layer_least_direct_gap_eV": 1.2, "layer_valence_top_at": "Γ", "layer_conduction_bottom_at": "M", "layer_band_gap_hse06_eV": 1.08, "layer_band_gap_with_spin_orbit_eV": 0.6, "layer_ionisation_energy_eV": 4.34, "layer_electron_affinity_eV": 3.43, "layer_magnetic_order": "none", "layer_thickness_between_outermost_nuclei_Å": 11.61, "layer_strain_when_freed_percent": 0.0, "layer_spacing_in_the_crystal_Å": 14.84, "shortest_contact_between_layers_Å": 4.28}, "ground_state": {"method": "r²SCAN+rVV10", "program": "dft", "energy_above_hull_meV_per_atom": 24, "magnetic_order": "none"}, "notes_on_the_results": {"notes": ["Where the edges lie is less sure than the gap, since other valleys may come close.", "In HSE06, by the DFT code, at the same positions and without spin–orbit coupling, the layer's gap is 1.08 eV, indirect by 0.32 eV. The crystal's gap in HSE06 is 0.97 eV.", "In the DFT code's r²SCAN+rVV10, the layer's gap is 0.60 eV with spin–orbit coupling and 0.91 eV without."]}, "run_times": {"this_property": ["r²SCAN+rVV10 single point, 7 runs (8 atoms): from 34 s to 77 s (both of those: 147 k-points) on 4 vCPUs (Intel Xeon), summing to 5.8 min.", "r²SCAN+rVV10 single point (8 atoms, 147 k-points): 40 s on 16 vCPUs (Intel Xeon).", "r²SCAN+rVV10 relaxation in a fixed cell, 2 runs (8 atoms, 49 k-points, cell with vacuum): 23 s (3 steps) and 41 s (4 steps) on 16 vCPUs (Intel Xeon).", "r²SCAN+rVV10 single point with band energies, 2 runs (8 atoms, 49 k-points, bands at 39 k-points, cell with vacuum): 18 to 21 s each on 16 vCPUs (Intel Xeon).", "r²SCAN+rVV10 single point with band energies, 2 runs (8 atoms, 49 k-points, bands at 13 k-points, cell with vacuum): 53 s each on 4 vCPUs (Intel Xeon).", "HSE06 single point with band energies, 2 runs (8 atoms, bands at 1 k-point): 47 s (36 k-points, cell with vacuum) and 49 s (64 k-points) on 32 vCPUs (Intel Xeon).", "r²SCAN+rVV10+SOC single point with band energies, 2 runs (8 atoms, 25 k-points, cell with vacuum): 1.7 min (bands at 9 k-points) and 16 min (with a search for the band edges over many further k-points) on 16 vCPUs (Intel Xeon).", "Together these used 6.8 vCPU-hours."]}}